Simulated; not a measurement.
{"formula": "Ir2B", "space_group": "P6_3/mmc", "property": "optical response and colour of a metal", "method": {"name": "r²SCAN", "program": "dft", "known_error": "In our tests on 21 metals, its reflectance near 633 nm missed the measured one by 4 percentage points in the median, but by 19 to 28 in copper, TiN and AuAl₂, and in an earlier test by 38 in VN."}, "notes": ["The spectrum is that of independent particles, without local fields or spin–orbit coupling. The free electrons' damping isn't calculated, but taken as 0.1 eV. The transitions between bands are smeared by 0.1 eV, and their lifetimes, which would smooth peaks and dips, are left out.", "A reflectance is a flat surface's at normal incidence, and the colour is that of its mirror reflection in daylight. They and ε are means over polarisations. The film is free-standing and has that mean ε, and the sunlight is AM1.5G. The sphere is far smaller than the wavelength, and a value for a range is a mean over photon energy. The dip is the lowest clear local minimum from 390 to 750 nm, and its place is only rough.", "The lowest plasmon is taken as the first energy at which ε₁ rises through zero with an ε₂ under 2, or under 5 if that zero is sharp. The strongest peak of energy loss can lie far higher. Over 8 eV ε₁ often grazes zero, so the plasmon can be many eV wide, and another zero could have counted. Its energy hasn't been tested against measurement."], "structure": {"cell": {"a": 2.765, "c": 10.727}, "sites": [["Ir", "4f", "1/3", "2/3", 0.6124], ["B", "2c", "1/3", "2/3", 0.25]], "relaxed_in": "r²SCAN", "starting_structure": "a calculated one, made by putting other elements into a structure from the Materials Project or the Crystallography Open Database and relaxing it with the learned potential PET-OMat"}, "values": {"unscreened_plasma_energy_of_free_electrons_eV": 7.61, "least_unscreened_plasma_energy_over_polarisations_eV": 6.19, "polarisation_of_plasmon_and_onset": "across c", "lowest_plasmon_eV": 14.98, "interband_onset_eV": null, "reflectance_percent": {"450 nm": 57, "550 nm": 61, "633 nm": 56, "650 nm": 54}, "permittivity_at_633_nm": {"ε1": -0.12, "ε2": 23}, "dip_in_reflectance": {"wavelength_nm": 660, "reflectance_percent": 54}, "interband_ε2": {"0.5 eV": 41, "0.75 eV": 21, "1 eV": 26, "1.25 eV": 25, "1.5 eV": 21, "2 eV": 23, "3 eV": 13, "5 eV": 8.1}, "plasmonic_quality_−ε1/ε2_at_633_nm": 0.01, "colour_CIELAB": {"L*": 82, "a*": -4, "b*": 3, "C*": 5}, "sunlight_absorbed_by_an_opaque_piece_percent": 33, "daylight_through_a_10_nm_film_percent": 18, "width_of_hyperbolic_range_eV": 0.0, "absorption_of_a_small_sphere_in_water_um2_per_um3": {"400 to 700 nm": 14, "700 to 1350 nm": 4.8}, "mean_interband_ε2_from_800_to_2500_nm": 26}, "ground_state": {"method": "r²SCAN", "program": "dft", "energy_above_hull_meV_per_atom": 47, "magnetic_order": "none"}, "notes_on_the_results": {"notes": ["The free electrons' plasma energy is 7.61 eV (8.2 across c and 6.2 along c). The plasmon is given for light polarised across c, where the crystal conducts best. That polarisation's ε₁ first rises through zero at 1.84 eV, but with an ε₂ of 15 that is too damped to count as a plasmon. The lowest zero that is sharp, or has little loss, is the plasmon at 14.98 eV.", "Up to 8 eV, the mean ε₂ of the transitions between bands has local peaks of 29 at 1.1 eV and 25 at 2.1 eV. For light polarised across c, the ε₂ of the transitions between bands is already over 1 at 0.3 eV, the lowest energy that is looked at, so no onset is given. A clear window, in which it stays under 1 just above the plasmon, is looked for only where the plasmon lies under 5 eV.", "At 633 nm, by axis, ε is 4.7 + 20i across c and −9.8 + 30i along c. Depending on the polarisation, it reflects 50% across c and 66% along c, a contrast of 16 points.", "Between 0.5 and 5 eV, a small sphere of it in water absorbs with its most prominent peak at 1.76 eV, where its cross-section for each volume is 11 μm² per μm³ and ε is −3.7 + 15i for the polarisation that absorbs most. By 5 eV that cross-section has risen further, to 56. The sphere's plasmon needs ε₁ near −3.5 and a small ε₂.", "From 4.31 eV to 5.89 eV, ε₁ is negative for one polarisation and positive for another, and that is the widest of several such stretches. But to count as hyperbolic it has to be larger in size than ε₂ in both, and no such range is 0.05 eV wide. Within that stretch it comes nearest at 5.24 eV, where ε is −2.9 + 7.2i across c and 4.3 + 7.1i along c.", "The remaining notes are on the crystal's structure and ground state.", "Another structure of this formula, one from our own calculations in space group P2_1/m, lies 47 meV per atom below the crystal."]}, "run_times": {"this_property": ["r²SCAN single point with independent-particle optics (6 atoms, 1,024 k-points, 44 empty bands): 4.7 min on 4 vCPUs (AMD EPYC)."]}}